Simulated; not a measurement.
{"formula": "SrMo2O5(SeO3)2", "space_group": "P-1", "property": "vacancy", "of": {"defect": "Sr vacancy", "charge": 0}, "method": {"name": "r²SCAN+rVV10 supercell, relaxed in a fixed cell", "program": "dft", "known_error": "In 25 pure metals the vacancy's energy was 0.3 eV from the measured one on average and up to 1.1 eV off, and five vacancies other than O's in compounds with a gap were 0.2 to 1.1 eV too low; no alloy or metallic compound was checked, and of magnetic compounds only two oxides, whose O vacancies were 0.3 and 0.9 eV too high."}, "notes": ["It is in a supercell of 96 atoms that repeats every 10.7 Å.", "In the compound the chemical potential of Sr is at most its element's, and wherever it is lower, the vacancy costs less by as much.", "Only the neutral defect was calculated, though in a crystal with a gap a charged one may cost less.", "The remaining notes are on the crystal's structure and ground state.", "The gap in r²SCAN+rVV10 is typically 20 to 30% too narrow, by our tests."], "caution": "Some of these results are doubtful; see the notes after them.", "values": {"formation_energy_with_its_atom_put_in_its_element_eV": 12.02, "the_same_with_no_atom_moved_eV": 12.56, "element_as": "fcc Sr (space group Fm-3m, ferromagnetic in r²SCAN+rVV10, unlike the real metal; the moments lower that metal by about 8 meV per Sr atom)", "change_of_net_moment_muB": 0.0}, "structure": {"cell": {"a": 7.782, "b": 8.14, "c": 8.801, "alpha": 83.16, "beta": 65.33, "gamma": 66.4}, "sites": [["Sr", "2i", 0.0748, 0.2241, 0.4748], ["Mo", "2i", 0.2232, 0.9664, 0.0503], ["Mo", "2i", 0.2301, 0.3736, 0.8031], ["Se", "2i", 0.256, 0.5508, 0.1455], ["Se", "2i", 0.2687, 0.7699, 0.6843], ["O", "2i", 0.0984, 0.5217, 0.0647], ["O", "2i", 0.1063, 0.9027, 0.8713], ["O", "2i", 0.1199, 0.7809, 0.1948], ["O", "2i", 0.14, 0.6293, 0.7153], ["O", "2i", 0.1703, 0.4846, 0.3384], ["O", "2i", 0.1864, 0.8967, 0.5476], ["O", "2i", 0.2335, 0.1691, 0.9248], ["O", "2i", 0.2598, 0.0296, 0.2091], ["O", "2i", 0.2769, 0.2803, 0.6176], ["O", "2i", 0.4506, 0.802, 0.9293], ["O", "2i", 0.4537, 0.3881, 0.7779]], "relaxed_in": "r²SCAN+rVV10", "starting_structure": "a measured one from the Crystallography Open Database"}, "ground_state": {"method": "r²SCAN+rVV10", "program": "dft", "energy_above_hull_meV_per_atom": 0, "magnetic_order": "none"}, "notes_on_the_results": {"notes": ["Relaxing moves the nearest atoms: 8 O by 0.02 to 0.24 Å outwards.", "Some of its spins oppose each other, with up to 0.2 μB on one atom. The crystal's gap in r²SCAN+rVV10 is 2.75 eV, and the vacancy leaves 2.0 empty states in it, about 0.3 eV above the valence band.", "Many real oxides, nitrides and halides trap a hole on one or two anions beside a cation's vacancy, and a functional without exact exchange tends to spread it. So such a vacancy's empty levels may lie much deeper in the gap, and nothing here shows that it is a shallow acceptor.", "A learned potential (PET-OMat) gave DFT its first guess, and found no other low minimum by pushing the atoms around this vacancy. Four further starting structures for DFT had a new bond between two of the vacancy's anions. Those gave no clearly lower form. Also relaxed: the same site from a starting structure with bonded anions, 0.35 eV higher (its largest move is O's 1.61 Å and its shortest new contact is O–O at 1.51 Å); the same site from a starting structure with bonded anions, 0.46 eV higher (its largest move is O's 1.39 Å and its shortest new contact is O–O at 1.51 Å); the same site from a starting structure with bonded anions, 0.95 eV higher (its largest move is O's 1.86 Å, its shortest new contact is O–O at 1.32 Å and its highest filled level lies about 0.4 eV above the valence band)."]}, "run_times": {"this_property": ["The learned potential PET-OMat, relaxations of a supercell with a vacancy (95 atoms, 1 defect position): 4.1 min on 16 vCPUs (AMD EPYC).", "r²SCAN+rVV10 relaxation in a fixed cell, 10 runs (8 k-points): from 57 s (95 atoms, 10 steps) to 3.6 min (95 atoms, 16 steps) on 16 vCPUs, summing to 16 min.", "r²SCAN+rVV10 single point, 18 runs: from 6 s (32 atoms, 36 k-points) to 78 s (95 atoms, 8 k-points, spin-polarised) on 16 vCPUs, summing to 12 min.", "Together these used 8.3 vCPU-hours.", "Its runs, timed or not, include those on the perfect crystal, but not any shared ones behind its element's energy."]}}